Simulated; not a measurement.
{"formula": "NbON", "space_group": "P2_1/c", "property": "point defect", "of": {"defect": "Ti on Nb's site"}, "method": {"name": "DD-RSH-CAM supercell at one k-point, with the atoms held where r²SCAN left them after a search in PBEsol, and corrected for its size", "program": "Our DFT code for the hybrid's energies, with VASP 6.6.1 for the search and the defect's orbitals, our DFT code for the band gap and the permittivities, and pydefect 0.10.1 for the correction", "known_error": "Four deep acceptors' levels were 0.4 to 1.2 eV deeper than measured. Those checks against measurement, and any on this hybrid's levels in the notes, took its energies from VASP, and weren't repeated with our DFT code's, which are used here."}, "notes": ["Charges from +1 to −1 were calculated, in a supercell of 96 atoms whose images lie 10.4 Å apart. There, at one mean-value k-point, away from Γ, VASP relaxed nine defect structures with PBEsol, and then, with r²SCAN, the best at each charge that the defect held. A relaxation stops, often at its first step in the second functional, once it is predicted to gain under 4 meV more in the first or 8 meV in the second, and that gain is counted. One that runs out of steps may have up to 50 meV left. The size correction (after Kumagai and Oba) uses a static permittivity of 22 to 40 by axis.", "Where Ti has a partly filled d or f shell, its levels are less sure, since its structures and spins come from semilocal functionals, and a hybrid too can misplace such a shell.", "Only the nearest neighbours are listed, so longer bonds may be left out.", "The remaining notes are on the crystal's structure and ground state.", "The gap in r²SCAN is typically 20 to 30% too narrow, by our tests."], "caution": "Some of these results are doubtful; see the notes after them.", "values": {"host_band_gap_eV": 2.82, "stable_charges": [0, -1], "transition_levels": [{"charges": "0/-1", "above_valence_band_eV": 0.55, "below_conduction_band_eV": 2.27}]}, "structure": {"cell": {"a": 4.982, "b": 5.04, "c": 5.197, "beta": 99.72}, "sites": [["Nb", "4e", 0.2074, 0.0483, 0.2804], ["O", "4e", 0.4394, 0.1782, 0.6503], ["N", "4e", 0.0547, 0.7451, 0.5253]], "relaxed_in": "r²SCAN", "starting_structure": "a measured one from the Crystallography Open Database"}, "ground_state": {"method": "r²SCAN", "program": "our DFT code", "energy_above_hull_meV_per_atom": 0, "magnetic_order": "none"}, "notes_on_the_results": {"notes": ["VASP then ran DD-RSH-CAM on three of the defect's structures and on the perfect cell, with the atoms held. Those are the states that were stable in r²SCAN or might become so, with any other spin that lay lowest in PBEsol but that neither of the two could hold, and the hybrid hasn't tested any other charge. The valence-band top is the perfect cell's highest level, moved by r²SCAN's step from its k-point to the true top, and the gap of 2.8 eV is DD-RSH-CAM's by our DFT code. DD-RSH-CAM's share of exact exchange falls from 100% at short range to 11% at long range, which is the inverse of the crystal's electronic permittivity, and is half way between at 0.3 Å. Where a band edge is made of d levels whose shell isn't full, DD-RSH-CAM's gap can be far too wide: by 1 to 3 eV in the monoxides from MnO to NiO (Liu et al., 2020, J. Phys.: Condens. Matter 32, 015502). In our tests it is 0.7 eV too wide in TiO₂, whose shell is empty, and in LiCoO₂, whose cobalt has no moment, it is 6.5 eV where HSE06 gives 4.2. Our DFT code then ran each of VASP's DD-RSH-CAM supercells again, with its own PAW files, starting from VASP's spins, and sought no other spin. The hybrid's energies and forces, the potentials for its size corrections and the perfect cell's levels are all our DFT code's. VASP's runs give only the shapes and heights of the defect's orbitals, which decide whether a state counts, and the atoms' shares of the spin.", "As the Fermi level rises through the gap, the defect's charge goes from 0 to −1. (0/−1) lies 0.55 eV above the valence-band top and 2.27 eV below the conduction-band bottom. No positive state was found to be stable in the gap.", "Counting from the valence-band top, the study from r²SCAN's energies, in HSE06's gap of 2.8 eV, has (0/−1) at 0.59 eV. That puts (0/−1) 2.17 eV below HSE06's conduction-band bottom. That study's figures are by VASP.", "At a charge of −1, it has 3 O at 1.95 to 2.13 Å and 4 N at 2.05 to 2.18 Å, where Nb had 3 O at 1.99 to 2.17 Å and 4 N at 2.04 to 2.20 Å. At a charge of 0, with one unpaired electron and 36% of the atoms' spin on one N, it has 3 O at 1.94 to 2.12 Å and 4 N at 2.01 to 2.29 Å, where Nb had 3 O at 1.99 to 2.17 Å and 4 N at 2.04 to 2.20 Å.", "At a charge of 0, DD-RSH-CAM leaves a force of 1.1 eV/Å, net of any in the perfect cell, on an atom, so that state might gain up to some tenths of an eV by relaxing."]}, "run_times": {"this_property": ["Our DFT code, r²SCAN DFPT permittivity and Born charges with their ground state (12 atoms, 120 k-points, further k-points of its own for the field's response): 11 s on 16 vCPUs (AMD EPYC).", "Our DFT code, RPA@r²SCAN dielectric matrix at one q-point with its ground state (12 atoms, 4 k-points, 1,154 empty bands, 150 eV screening cutoff): 14 s on 16 vCPUs (AMD EPYC).", "Our DFT code, DD-RSH-CAM single point (12 atoms, 80 k-points): 46 s on 16 vCPUs (AMD EPYC).", "Our DFT code, DD-RSH-CAM's screened stand-in single point with band energies (12 atoms, 80 k-points, bands at 5 k-points): 89 s on 16 vCPUs (AMD EPYC).", "Our DFT code, r²SCAN single point (12 atoms, 80 k-points): 10 s on 4 vCPUs (Intel Xeon Platinum 8488C).", "Our DFT code, HSE06 single point with band energies (12 atoms, 80 k-points, bands at 5 k-points): 65 s on 16 vCPUs (AMD EPYC).", "Our DFT code, r²SCAN single point with band energies (12 atoms, 160 k-points, bands at 4 k-points): 11 s on 4 vCPUs (AMD EPYC).", "Our DFT code, r²SCAN DFPT Γ-point phonons, permittivity and Born charges with their ground state (12 atoms, 120 k-points, further k-points of its own for the field's response): 26 s on 16 vCPUs (AMD EPYC).", "pydefect, finite-size charge corrections, 20 runs: 2 to 5 s each on 4 vCPUs, summing to 57 s.", "Our DFT code, DD-RSH-CAM single point of a supercell, 4 runs (96 atoms, 1 k-point): from 5.4 min to 14 min (spin-polarised) on 4 vCPUs (Intel Xeon), summing to 39 min.", "Its runs, timed or not, include those on the perfect crystal, and the semilocal search for the defect's structures."]}}